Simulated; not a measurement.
{"formula": "Ba3Tb2IrO9", "space_group": "P-3m1", "property": "Mössbauer parameters", "of": {"nucleus": "193Ir"}, "method": {"name": "r²SCAN", "program": "our DFT code", "known_error": "These runs use our DFT code's usual PAW data, as the ground state did."}, "notes": ["The hyperfine field rests on the calculated magnetic order, leaves out its orbital and dipolar parts, which can be as large, and isn't given as a value. It has hardly been tested at this nucleus, and may be several times off.", "Spin–orbit coupling is left out, which can move the gradients at and beside Ir. In our tests it moved some heavy elements' by next to nothing, and Bi's in Bi₂Se₃ by over half.", "The gradients are those of the magnetic state, whose order, uneven filling of the orbitals or slight distortion can give a site a gradient or an asymmetry that the structure's symmetry forbids.", "The gradient at Ir depends on how its open d shell is filled, which spin–orbit coupling, left out here, can change. In our tests on four salts of Fe with nearly degenerate d orbitals, the splittings were mostly 1.6 to 3 times too large.", "The remaining notes are on the crystal's structure and ground state.", "Tb is calculated as trivalent, with its 4f electrons held in the core, so their moment and levels are left out. Its PAW file is pslibrary's, regenerated with an added f projector that was set by agreement with VASP.", "Tb's filled 4f level can really lie above the anions' bands, and narrow the gap greatly.", "With spin–orbit coupling a gap in r²SCAN is usually too narrow, so it needn't be nearer the real one than the gap without.", "The ground state's values with spin–orbit coupling are our DFT code's without it, plus the changes that VASP finds in r²SCAN, since our DFT code can't add it with our PAW files that hold 4f electrons in the core.", "The magnetic orders were compared without spin–orbit coupling, which is strong on Ir, and can change which is lowest.", "r²SCAN can choose the wrong magnetic order, or give one to a crystal that really has none."], "caution": "The crystal's structure or ground state is in some doubt; see the notes after the results.", "values": {"sites": {"Ir": {"isomer_shift_mm_per_s": 0.96, "quadrupole_splitting_mm_per_s": 0.22, "Vzz_1e21_V_per_m2": 1.4, "asymmetry": 0.22, "Vzz_axis": "along c", "contact_hyperfine_field_T": null}}}, "structure": {"cell": {"a": 6.055, "c": 7.363}, "sites": [["Ba", "1a", 0, 0, 0], ["Ba", "2d", "1/3", "2/3", 0.3161], ["Tb", "2d", "1/3", "2/3", 0.8266], ["Ir", "1b", 0, 0, 0.5], ["O", "3e", 0.5, 0, 0], ["O", "6i", 0.1513, 0.8487, 0.6495]], "relaxed_in": "r²SCAN", "starting_structure": "a guess, made by putting other elements into another crystal's structure, and relaxing or resizing it with learned potentials"}, "ground_state": {"method": "r²SCAN", "program": "our DFT code", "energy_above_hull_meV_per_atom": 0, "magnetic_order_without_4f_moments": "antiferromagnetic"}, "notes_on_the_results": {"notes": ["The parameters are for atoms at rest. Velocities are for the γ ray of 73 keV. The splitting has the sign of eQVzz, for the ground level's tabulated quadrupole moment Q of +751 mb (Stone, IAEA, INDC(NDS)-0833, 2021).", "At Ir the calculation gives a contact hyperfine field of size 90.9 T.", "By Löwdin's projections in our DFT code, Ir's d orbitals hold 6.51 electrons, and dxy + dx²−y² − (dxz + dyz)/2 − dz² is −0.02, with z along the axis of Vzz. These counts move charge from anions to cations, so they compare only between sites with like neighbours, and to about 0.03 electron. A positive imbalance makes Vzz more positive, but uneven p orbitals, which aren't counted, often outweigh it.", "The isomer shift is against Ir metal, from the density at the nucleus by a straight line that is fitted to the measured shifts of 7 sites. So few sites make the known error itself unsure, and five of them are complex ions, which we calculated in salts of our own choice. Any hyperfine field from the 4f moments of Tb is left out.", "The remaining notes are on the crystal's structure and ground state.", "The ground state's band edges weren't searched for again with spin–orbit coupling, so its gap with that may be too wide.", "Without a U, the gap in r²SCAN of a compound with moments on an open d shell can be several times too narrow."]}, "run_times": {"this_property": ["Our DFT code, r²SCAN single point with electric field gradients (30 atoms, 72 k-points, spin-polarised): 88 s on 16 vCPUs (Intel Xeon).", "Our DFT code, r²SCAN single point (30 atoms, 72 k-points, spin-polarised): 55 s on 16 vCPUs (Intel Xeon).", "Together these used 38 vCPU-minutes."]}}